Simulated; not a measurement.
{"material": "amorphous SiO₂/largely crystalline HfO₂ with an oxide layer of 50% Pm and 50% Sm, at 10.9×10¹⁴ cations/cm²", "family": "thinner and thicker dipole layers between amorphous silica and largely crystalline hafnia", "design": {"dopant": "Pm", "codopant": "Sm", "share": 50, "cations": 12}, "added_cations_1e14_per_cm2": {"Pm": 5.44, "Sm": 5.44}, "method": "Learned potentials made this structure. NEP89 quenched the two films, and PET-MAD relaxed them, and then, with every mass set to 25 u, melted the middle of the stack at 5000 K, held it at 3200 K for 4.5 ps, cooled it to 1400 K in 9 ps and then to 100 K, and relaxed it. r²SCAN in our DFT code at 500 eV (PAW, Γ point, dipole correction) then relaxed it for up to 12 steps, towards 0.12 eV/Å. Atoms tagged 0 stayed where the potentials put them, and those tagged 2 moved as one body. The undoped stacks' and crystalline oxides' values were calculated beforehand in our DFT code, with the same PAW files. A threshold shift is the vacuum step of a blank, which is the same stack with a layer of HfO₂, less this stack's. The learned potential is poor for open 4f shells, so it melted La in place of Pm, and only the DFT relaxation tells the two apart. There Pm is trivalent, with its 4f electrons held in the core, so their levels are left out of the gap. The learned potential is poor for open 4f shells, so it melted Y in place of Sm, and only the DFT relaxation tells the two apart. There Sm is trivalent, with its 4f electrons held in the core, so their levels are left out of the gap. The blank's layer has as many cations as this one. What HSE06 adds to the blank is taken from a blank with eight. No cell was tested for whether bonds still join the silica to the hafnia.", "check_against_measurements": "At this dose the method failed its check. With La, Al and Y, mean shifts from the blank were 0.37 V off, where predicting no shift gives 0.29, though the three came out in the measured order. From the stack with no layer, which wasn't the check's zero, they were 0.20 V off. The measured values were interpolated or scaled from other doses, and the other elements and quantities are unchecked at this one. No measured shift was compared for Pm. No measured shift was compared for Sm.", "limits": "There is no silicon channel, gate metal or fixed charge, and the layer was put at the interface by hand. The potentials have no explicit long-range electrostatics. PET-MAD's energies favour large dipoles more than r²SCAN's do, so it probably exaggerates differences between layers. The slab's free faces can set its gap. The melt's height is fixed by an assumed volume for each oxide, which the added thickness mostly repeats.", "note": "This is one small glass. Its step scatters from glass to glass by 0.6 to 1.2 V, depending on the layer, so only the mean of many is a prediction. A state's shares are as our DFT code divides it among the atoms, and another division would give other shares.", "caution": "Some of these results are doubtful; see the notes after them.", "zero_of_the_shifts": "The blank only adds HfO₂ to HfO₂, which should shift nothing, yet its vacuum step lies 0.41 ± 0.05 V from that of the stack with no layer, for an unknown cause. So the zero of these shifts is unsure by about that much, and those from the blank were mostly more negative than the measured ones.", "threshold_shift_of_all_cells_V": {"mean": -0.766, "standard_error": 0.071, "cells": 128, "mean_from_the_stack_with_no_layer": -0.356}, "r2SCAN": {"vacuum_step_hafnia_less_silica_eV": -0.271, "slab_gap_eV": 3.684, "highest_filled_state_shares": {"Si": 0.0, "O": 0.95, "Hf": 0.04, "Sm": 0.0, "Pm": 0.0}, "lowest_empty_state_shares": {"Si": 0.03, "O": 0.34, "Hf": 0.01, "Sm": 0.04, "Pm": 0.58}, "threshold_shift_V": -1.572, "largest_force_left_eV_per_angstrom": 0.085, "dopants": {"Pm": {"effective_coordination_number": 5.11, "oxygen_bond_angstrom": 2.392, "share_of_its_oxygens_on_Si": 0.57, "share_of_its_oxygens_on_Hf": 0.46}, "Sm": {"effective_coordination_number": 5.24, "oxygen_bond_angstrom": 2.309, "share_of_its_oxygens_on_Si": 0.42, "share_of_its_oxygens_on_Hf": 0.61}}, "Si_O_Si_bridges": 37, "oxygens_on_one_Si": 22, "O_O_bonds": 0}, "structure_from_the_learned_potentials": {"cell_angstrom": [10.5, 10.5, 31.0], "elements": "Si O O O O Si O Si O O O O O O O O Si O O O O Si Si O Si Si Si Si O O O O O O O O O Si O O O Si Si O O O Si O Si Si Si Si O O Si O O O O O O O Si Si O O Si Si O Si O O Hf O O O Hf O O Hf O Hf Hf Hf O O O Hf Hf Hf O O O O O O O O O O O Hf O Hf Hf O O O Hf Hf O Hf O Hf O O O O O Hf Hf O O O O O Hf O O O O Hf Hf O Hf O O O O O O O Hf Hf O Sm Pm O O O O O Sm O Pm O O O O O Pm Pm Sm Sm Sm Pm O Pm O O O O O Sm", "tags": "111110011001101000000000011101110111111111001001100110110110101100000001212111111121211212121212122122221121111111212222212221112212211122221222111111111111111111111111111111", "positions_angstrom": [[0.2, 9.113, 10.835], [4.348, 10.244, 10.843], [10.198, 8.421, 16.842], [3.233, 6.992, 11.397], [8.076, 8.592, 14.519], [8.188, 0.898, 6.991], [1.486, 5.811, 5.342], [7.383, 9.995, 14.05], [0.732, 6.187, 12.195], [5.612, 6.841, 7.338], [10.018, 4.666, 8.601], [8.465, 2.405, 10.915], [9.117, 9.198, 10.329], [2.063, 1.444, 7.962], [0.094, 3.751, 11.668], [3.98, 1.221, 6.013], [5.26, 0.381, 6.584], [0.76, 6.857, 7.657], [5.217, 0.581, 8.184], [10.128, 4.132, 6.095], [8.543, 2.496, 7.317], [6.962, 6.324, 8.137], [1.515, 7.2, 6.251], [6.756, 0.891, 6.179], [4.861, 9.972, 9.293], [1.716, 6.632, 10.969], [10.049, 2.305, 11.092], [5.766, 4.965, 14.331], [9.312, 0.175, 6.016], [4.786, 1.416, 12.941], [4.676, 4.236, 15.299], [5.914, 3.948, 12.995], [3.102, 7.544, 6.465], [0.2, 8.991, 12.426], [5.206, 2.974, 10.794], [6.405, 0.106, 15.174], [6.329, 9.282, 9.842], [1.146, 5.218, 17.607], [1.225, 10.245, 10.213], [0.121, 1.862, 9.598], [6.448, 5.744, 9.585], [1.258, 8.273, 17.208], [1.259, 4.335, 6.055], [4.125, 8.691, 8.599], [1.739, 5.466, 9.862], [7.865, 5.227, 7.271], [2.407, 1.551, 6.331], [0.046, 1.292, 12.288], [10.099, 1.094, 13.851], [0.943, 5.465, 8.478], [9.067, 4.085, 7.35], [7.89, 9.147, 9.28], [8.426, 2.535, 17.501], [0.387, 9.993, 7.881], [9.975, 5.086, 12.387], [8.552, 0.582, 13.766], [1.448, 0.438, 5.636], [1.155, 1.659, 17.412], [6.418, 9.783, 12.647], [7.754, 7.709, 8.57], [0.488, 0.059, 14.773], [8.077, 10.421, 8.336], [4.646, 2.978, 12.274], [4.869, 10.361, 12.454], [0.643, 8.482, 5.698], [5.111, 9.277, 6.259], [0.287, 9.986, 6.258], [4.492, 8.036, 7.143], [2.027, 2.975, 5.598], [0.948, 0.635, 8.882], [1.867, 4.512, 7.558], [1.749, 6.797, 17.784], [8.287, 9.718, 24.12], [0.542, 2.811, 21.191], [4.406, 9.711, 25.606], [5.887, 4.118, 20.05], [4.511, 0.86, 21.459], [2.369, 6.467, 14.558], [3.221, 9.696, 21.971], [1.91, 6.312, 20.275], [4.034, 9.225, 13.301], [7.204, 9.797, 20.218], [0.452, 0.957, 25.217], [9.817, 1.028, 21.484], [7.172, 0.969, 23.837], [8.539, 6.184, 21.983], [8.48, 9.801, 21.922], [5.704, 0.964, 25.23], [4.65, 8.024, 21.49], [3.044, 6.202, 24.126], [3.225, 8.011, 19.965], [1.597, 9.704, 25.644], [5.68, 6.301, 21.562], [4.406, 6.206, 25.607], [3.182, 6.248, 21.951], [1.599, 6.202, 25.644], [7.423, 9.789, 18.086], [6.852, 6.218, 25.658], [1.602, 2.703, 25.643], [3.31, 4.774, 19.804], [4.456, 4.462, 23.642], [0.455, 7.955, 25.221], [4.453, 0.959, 23.645], [0.454, 4.455, 25.22], [2.079, 0.546, 16.101], [3.229, 0.691, 19.873], [4.41, 2.714, 25.599], [3.7, 2.719, 21.865], [7.173, 2.693, 19.175], [9.778, 7.935, 21.521], [8.592, 2.669, 22.072], [1.796, 9.679, 20.368], [7.158, 5.076, 15.113], [9.716, 4.331, 21.487], [9.699, 0.969, 23.633], [0.522, 0.687, 19.772], [9.704, 7.963, 23.637], [4.457, 7.954, 23.648], [9.657, 9.718, 25.591], [5.703, 4.464, 25.232], [8.29, 6.218, 24.126], [5.732, 8.379, 19.663], [7.175, 7.966, 23.84], [6.852, 2.716, 25.652], [6.849, 9.716, 25.649], [5.775, 9.71, 21.77], [4.495, 4.6, 21.442], [1.891, 9.452, 18.132], [1.926, 0.954, 23.829], [9.658, 6.213, 25.599], [6.005, 1.188, 20.134], [8.288, 2.719, 24.121], [3.042, 9.705, 24.127], [0.464, 9.739, 21.854], [3.779, 7.746, 14.759], [8.496, 4.218, 19.886], [9.701, 4.466, 23.636], [1.93, 7.953, 23.836], [7.174, 4.471, 23.841], [1.926, 4.454, 23.831], [0.822, 4.818, 19.161], [9.66, 2.714, 25.593], [5.705, 7.962, 25.235], [3.042, 2.706, 24.122], [4.777, 7.733, 16.511], [8.948, 3.968, 15.737], [9.509, 0.532, 17.769], [10.388, 5.252, 16.644], [8.516, 5.445, 11.83], [3.283, 3.651, 12.695], [8.41, 8.061, 20.041], [10.171, 2.495, 14.674], [4.259, 9.147, 18.179], [6.786, 6.076, 17.957], [5.351, 7.28, 11.418], [10.026, 5.14, 14.012], [2.945, 1.945, 15.1], [2.384, 4.328, 17.08], [0.879, 7.782, 10.214], [0.484, 6.022, 21.599], [0.061, 7.814, 14.253], [4.783, 4.902, 17.706], [1.827, 2.531, 19.399], [5.092, 1.769, 15.763], [7.132, 3.997, 10.897], [7.395, 7.905, 16.805], [5.228, 6.458, 13.772], [2.014, 4.068, 14.516], [3.971, 0.264, 16.814], [0.674, 7.971, 20.022], [8.488, 1.042, 19.862], [5.745, 2.82, 17.645], [2.116, 8.705, 15.813], [7.273, 6.107, 20.094]]}, "structure_after_r2SCAN": {"cell_angstrom": [10.5, 10.5, 31.0], "elements": "Si O O O O Si O Si O O O O O O O O Si O O O O Si Si O Si Si Si Si O O O O O O O O O Si O O O Si Si O O O Si O Si Si Si Si O O Si O O O O O O O Si Si O O Si Si O Si O O Hf O O O Hf O O Hf O Hf Hf Hf O O O Hf Hf Hf O O O O O O O O O O O Hf O Hf Hf O O O Hf Hf O Hf O Hf O O O O O Hf Hf O O O O O Hf O O O O Hf Hf O Hf O O O O O O O Hf Hf O Sm Pm O O O O O Sm O Pm O O O O O Pm Pm Sm Sm Sm Pm O Pm O O O O O Sm", "tags": "111110011001101000000000011101110111111111001001100110110110101100000001212111111121211212121212122122221121111111212222212221112212211122221222111111111111111111111111111111", "positions_angstrom": [[0.18, 9.14, 10.847], [4.146, 10.212, 10.719], [9.694, 8.224, 16.402], [3.016, 7.07, 11.526], [7.807, 8.393, 14.092], [8.188, 0.898, 6.991], [1.486, 5.811, 5.342], [7.04, 9.785, 13.755], [0.365, 6.131, 11.891], [5.612, 6.841, 7.338], [10.018, 4.666, 8.601], [8.234, 2.236, 10.613], [9.078, 9.219, 10.36], [2.063, 1.444, 7.962], [-0.177, 3.622, 11.516], [3.98, 1.221, 6.013], [5.26, 0.381, 6.584], [0.76, 6.857, 7.657], [5.217, 0.581, 8.184], [10.128, 4.132, 6.095], [8.543, 2.496, 7.317], [6.962, 6.324, 8.137], [1.515, 7.2, 6.251], [6.756, 0.891, 6.179], [4.861, 9.972, 9.293], [1.564, 6.682, 10.928], [9.799, 2.19, 10.909], [5.346, 4.93, 13.924], [9.312, 0.175, 6.016], [4.563, 1.377, 12.783], [4.24, 4.241, 14.886], [5.423, 3.944, 12.562], [3.102, 7.544, 6.465], [0.222, 8.884, 12.413], [4.786, 2.69, 10.486], [6.042, -0.316, 14.952], [6.304, 9.281, 9.83], [0.792, 5.177, 17.13], [1.201, 10.295, 10.241], [0.014, 1.829, 9.47], [6.268, 5.796, 9.523], [0.751, 8.183, 16.778], [1.259, 4.335, 6.055], [4.125, 8.691, 8.599], [1.785, 5.524, 9.826], [7.865, 5.227, 7.271], [2.407, 1.551, 6.331], [-0.332, 1.108, 12.083], [9.601, 1.028, 13.623], [0.943, 5.465, 8.478], [9.067, 4.085, 7.35], [7.879, 9.153, 9.29], [7.961, 2.287, 17.084], [0.387, 9.993, 7.881], [9.643, 5.002, 12.072], [8.038, 0.534, 13.469], [1.448, 0.438, 5.636], [0.639, 1.616, 17.018], [6.009, 9.553, 12.428], [7.754, 7.709, 8.57], [-0.159, 0.039, 14.682], [8.077, 10.421, 8.336], [4.22, 2.856, 11.954], [4.518, 10.302, 12.328], [0.643, 8.482, 5.698], [5.111, 9.277, 6.259], [0.287, 9.986, 6.258], [4.492, 8.036, 7.143], [2.027, 2.975, 5.598], [0.948, 0.635, 8.882], [1.867, 4.512, 7.558], [1.361, 6.755, 17.384], [7.696, 9.627, 23.634], [-0.037, 2.729, 20.782], [3.815, 9.62, 25.12], [5.391, 4.002, 19.588], [3.982, 0.754, 20.981], [1.886, 6.275, 14.191], [2.665, 9.613, 21.518], [1.399, 6.231, 19.797], [3.565, 9.356, 13.205], [6.688, 9.685, 19.766], [-0.139, 0.866, 24.731], [9.267, 0.936, 21.031], [6.581, 0.878, 23.351], [7.988, 6.092, 21.504], [7.913, 9.717, 21.47], [5.112, 0.873, 24.744], [4.111, 7.909, 21.05], [2.453, 6.111, 23.64], [2.701, 7.932, 19.535], [1.006, 9.613, 25.158], [5.136, 6.189, 21.144], [3.815, 6.115, 25.122], [2.619, 6.132, 21.476], [1.007, 6.111, 25.159], [6.911, 9.638, 17.645], [6.26, 6.127, 25.172], [1.01, 2.612, 25.158], [2.91, 4.81, 19.254], [3.865, 4.371, 23.157], [-0.137, 7.864, 24.735], [3.861, 0.868, 23.159], [-0.138, 4.364, 24.734], [1.576, 0.496, 15.744], [2.758, 0.513, 19.386], [3.818, 2.623, 25.114], [3.106, 2.628, 21.285], [6.704, 2.563, 18.753], [9.268, 7.826, 21.055], [7.972, 2.575, 21.562], [1.263, 9.585, 19.925], [6.776, 4.993, 14.603], [9.13, 4.244, 21.022], [9.108, 0.878, 23.147], [0.006, 0.6, 19.348], [9.112, 7.872, 23.152], [3.865, 7.863, 23.162], [9.065, 9.627, 25.105], [5.112, 4.373, 24.746], [7.698, 6.127, 23.64], [5.27, 8.168, 19.263], [6.583, 7.875, 23.354], [6.261, 2.624, 25.166], [6.258, 9.624, 25.164], [5.218, 9.607, 21.29], [3.986, 4.51, 20.946], [1.299, 9.417, 17.673], [1.334, 0.863, 23.343], [9.066, 6.121, 25.113], [5.498, 1.091, 19.685], [7.696, 2.628, 23.636], [2.451, 9.614, 23.641], [-0.086, 9.639, 21.406], [3.257, 7.616, 14.287], [8.012, 4.119, 19.347], [9.11, 4.375, 23.151], [1.339, 7.862, 23.35], [6.583, 4.38, 23.356], [1.335, 4.363, 23.345], [0.414, 4.722, 18.651], [9.069, 2.623, 25.107], [5.114, 7.871, 24.749], [2.451, 2.615, 23.636], [4.313, 7.604, 15.982], [8.48, 3.904, 15.492], [9.074, 0.38, 17.42], [10.037, 5.285, 16.176], [8.214, 5.295, 11.437], [2.816, 3.438, 12.341], [7.966, 8.022, 19.568], [9.724, 2.507, 14.265], [3.773, 8.974, 17.733], [6.26, 6.016, 17.337], [5.193, 7.254, 11.225], [9.634, 5.126, 13.685], [2.454, 1.875, 14.728], [2.006, 4.291, 16.56], [0.836, 7.854, 10.103], [-0.073, 5.905, 21.077], [-0.344, 7.484, 14.018], [4.342, 4.766, 17.236], [1.391, 2.476, 19.028], [4.7, 1.602, 15.345], [6.76, 3.771, 10.562], [6.826, 7.904, 16.243], [4.905, 6.45, 13.384], [1.559, 3.936, 14.137], [3.472, 0.196, 16.434], [0.175, 7.883, 19.564], [7.982, 0.894, 19.4], [5.324, 2.76, 17.195], [1.618, 8.566, 15.384], [6.718, 6.084, 19.549]]}, "notes_on_the_results": {"known_limit": "Where our DFT code holds a lanthanide's 4f shell in the core, it uses pslibrary's PAW files with an added f projector. That projector was set by agreement with VASP, so a repeat in VASP isn't wholly independent. "}, "run_times": ["melt and quench of 2 cells with the learned potential PET-MAD, 64 runs (174 atoms): 3,325 to 5,804 s each on 4 vCPUs (AMD EPYC, Intel Xeon).", "r²SCAN relaxation in our DFT code, 128 runs (174 atoms): 193 to 1,130 s each on 16 vCPUs (AMD EPYC, Intel Xeon).", "HSE06 single point in our DFT code, 4 runs (174 atoms): 570 to 1,102 s each on 16 vCPUs (AMD EPYC, Intel Xeon)."]}